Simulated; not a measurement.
{"formula": "AcZnIO6", "space_group": "P312", "property": "relaxed structure and formation energy", "method": {"name": "r²SCAN", "program": "our DFT code", "known_error": "On oxides and halides in our tests, it missed measured formation enthalpies by 0.07 eV per atom and volumes by 1% on average."}, "notes": ["A learned potential took the relaxation's first steps, and DFT finished it. No distortion of lower symmetry was looked for, except any that an order of spins or orbitals brings, so the crystal may be unstable against one.", "The values with spin–orbit coupling rest on a further run, with no atom moved. All the others leave it out. In our tests on six compounds, our DFT code and VASP differed by 0.01 eV per atom on average in the coupling's effect on the formation energy.", "The hull is built from a list of measured and predicted phases of these elements, in the same method. Most of those were relaxed by a learned potential and then loosely by DFT, which in a few left the potential's cell as it was.", "The formation energy is relative to hcp Zn, fcc Ac, solid I₂ and O₂ molecules.", "Our list of phases has no other structure of this formula, so none was compared.", "Actinium has no stable isotope, so this crystal is radioactive.", "The gap in r²SCAN is typically 20 to 30% too narrow, by our tests."], "structure": {"cell": {"a": 5.285, "c": 5.322}, "sites": [["Zn", "1a", 0, 0, 0], ["Ac", "1d", "1/3", "2/3", 0.5], ["I", "1e", "2/3", "1/3", 0], ["O", "6l", 0.3637, 0.0551, 0.7961]], "relaxed_in": "r²SCAN", "before_relaxation": {"source": "a calculated one from the Alexandria database", "space_group": "P312", "cell": {"a": 5.352, "c": 5.329}, "sites": [["Zn", "1a", 0, 0, 0], ["Ac", "1d", "1/3", "2/3", 0.5], ["I", "1e", "2/3", "1/3", 0], ["O", "6l", 0.3642, 0.0539, 0.7937]]}}, "values": {"formation_energy_eV_per_atom": -1.7, "energy_above_hull_meV_per_atom": 0, "cohesive_energy_eV_per_atom": 4.29, "band_gap_eV": 2.85, "gap_is_direct": false, "least_direct_gap_eV": 2.87, "density_g_per_cm3": 6.65, "volume_Å3_per_atom": 14.31, "magnetic_order": "none", "formation_energy_with_spin_orbit_eV_per_atom": -1.688, "band_gap_with_spin_orbit_eV": 2.8, "least_direct_gap_with_spin_orbit_eV": 2.84, "dimensions_of_bonding": 3, "is_polar": false, "nearest_neighbours_Å": {"I–O": 1.88, "Zn–O": 2.1, "Ac–O": 2.53}, "neighbours": {"Zn": "6 O at 2.10 Å [ZnO₆ octahedron, angles 75 to 96°]", "Ac": "6 O at 2.53 Å [AcO₆ octahedron, angles 85 to 99°]", "I": "6 O at 1.88 Å [IO₆ octahedron, angles 85 to 95°]", "O": "1 I at 1.88 Å, 1 Zn at 2.10 Å (I–O–Zn 100°) and 1 Ac at 2.53 Å"}, "lowest_mixture_of_other_formulas": [{"formula": "Ac3I2O10", "space_group": "I4/mmm", "share_of_atoms": 0.476, "formation_energy_eV_per_atom": -2.149, "structure_is_by_analogy": true}, {"formula": "ZnO", "space_group": "P6_3mc", "share_of_atoms": 0.222, "formation_energy_eV_per_atom": -1.636, "structure_is_from": "the Materials Project"}, {"formula": "Ac(IO3)3", "space_group": "P2_1/c", "share_of_atoms": 0.206, "formation_energy_eV_per_atom": -1.081, "structure_is_by_analogy": true}, {"formula": "O2", "space_group": "C2/m", "share_of_atoms": 0.095, "formation_energy_eV_per_atom": -0.028, "structure_is_from": "the Materials Project"}], "energy_above_that_mixture_meV_per_atom": -87}, "notes_on_the_results": {"notes": ["Through its 6 O, Zn shares edges with 3 I, and corners with 6 Ac. Through its 6 O, Ac shares corners with 6 Zn and 6 I. Through its 6 O, I shares edges with 3 Zn, and corners with 6 Ac.", "No moments survive from a start with parallel spins.", "The band gap is indirect, from a point near k = (0.17, 0, 0) to Γ. At their nearest, the two edges' k-points lie 0.23 Å⁻¹ apart. The least direct gap lies at Γ. Here k is in the reciprocal axes of the conventional cell."]}, "run_times": {"relaxation_and_ground_state": ["The learned potential PET-MAD, first guess at the structure, which DFT may not use (9 atoms): 10 s on 4 vCPUs (AMD EPYC).", "Our DFT code, r²SCAN single point, 3 runs (9 atoms): from 7 s (4×4×4 k-mesh) to 20 s (7×7×7 k-mesh) on 4 vCPUs, summing to 41 s.", "Our DFT code, r²SCAN relaxation (9 atoms, 81 k-points, 6 steps): 20 s on 4 vCPUs (AMD EPYC).", "Our DFT code, r²SCAN single point with band energies, 2 runs (9 atoms, 81 k-points): 12 s (bands at 15 k-points) and 13 s (bands at 66 k-points) on 4 vCPUs.", "Our DFT code, r²SCAN+SOC single point with band energies (9 atoms, 4×4×4 k-mesh, bands at 11 k-points): 23 s on 4 vCPUs (AMD EPYC).", "Together these used 7.9 vCPU-minutes."]}}